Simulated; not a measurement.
{"series": "The ions of B(OH)ₙ, in the gas", "what_changes": "the number of OH ligands, n", "about": "These values are gathered from the members' own records, and the series may have further members that aren't given here. A pair of members is compared in the methods that have both. The methods disagree on it if two put it in opposite orders, each by more than any stated margin, and it's otherwise too close to tell if one is within that margin. Signs are counted likewise. A percentage is null where the mean size is within the margin. Agreement between methods doesn't show that they're right.", "quantities": [{"quantity": "the vertical ionisation energy, in eV", "methods_and_checks": ["Single points in PySCF, in a triple-zeta basis with diffuse functions (quadruple zeta for CCSD(T)), on ωB97X-D3(BJ) structures, with a shared spin–orbit shift and, unless the value is vertical, zero-point energy. A member may never have been made. The check that follows covers only the members that are marked as within it. On 58 measured vertical ionisation energies of main-group molecules (all closed-shell, and mostly halides, hydrides and organics), ωB97M-V is off by a mean of 0.14 eV (1.3%), which passes the limit of 3% that was set beforehand, as do its trends."], "members": [{"member": "B(OH)", "ωB97M-V": 9.98, "PBE0-D3(BJ)": 9.73, "r²SCAN-D4": 9.57, "B2GP-PLYP-D3(BJ)": 9.77, "CCSD(T)": 9.98}, {"member": "B(OH)2", "ωB97M-V": 8.36, "PBE0-D3(BJ)": 8.6, "r²SCAN-D4": 8.57, "B2GP-PLYP-D3(BJ)": 8.47, "CCSD(T)": 8.46}, {"member": "B(OH)3", "ωB97M-V": 12.21, "PBE0-D3(BJ)": 11.95, "r²SCAN-D4": 11.67, "B2GP-PLYP-D3(BJ)": 12.41, "CCSD(T)": 12.48}], "agreement": {"margin": 0.05, "all methods": {"on_each_member's_sign": {"agree": 3, "disagree": 0}, "on_each_pair's_order": {"agree": 3, "disagree": 0}}, "PBE0-D3(BJ) against ωB97M-V": {"on_each_member's_sign": {"agree": 3, "disagree": 0}, "on_each_pair's_order": {"agree": 3, "disagree": 0}, "mean_difference": -0.09, "mean_absolute_difference_as_percent_of_the_mean_size": 2.5, "mean_absolute_difference_in_changes_between_members_as_percent_of_their_mean_size": 13.0}, "r²SCAN-D4 against ωB97M-V": {"on_each_member's_sign": {"agree": 3, "disagree": 0}, "on_each_pair's_order": {"agree": 3, "disagree": 0}, "mean_difference": -0.247, "mean_absolute_difference_as_percent_of_the_mean_size": 3.8, "mean_absolute_difference_in_changes_between_members_as_percent_of_their_mean_size": 19.5}, "B2GP-PLYP-D3(BJ) against ωB97M-V": {"on_each_member's_sign": {"agree": 3, "disagree": 0}, "on_each_pair's_order": {"agree": 3, "disagree": 0}, "mean_difference": 0.0333, "mean_absolute_difference_as_percent_of_the_mean_size": 1.7, "mean_absolute_difference_in_changes_between_members_as_percent_of_their_mean_size": 10.6}, "CCSD(T) against ωB97M-V": {"on_each_member's_sign": {"agree": 3, "disagree": 0}, "on_each_pair's_order": {"agree": 3, "disagree": 0}, "mean_difference": 0.123, "mean_absolute_difference_as_percent_of_the_mean_size": 1.2, "mean_absolute_difference_in_changes_between_members_as_percent_of_their_mean_size": 7.0}}}, {"quantity": "the adiabatic ionisation energy, in eV", "methods_and_checks": ["Single points in PySCF, in a triple-zeta basis with diffuse functions (quadruple zeta for CCSD(T)), on ωB97X-D3(BJ) structures, with a shared spin–orbit shift and, unless the value is vertical, zero-point energy. A member may never have been made. Each ion has the lowest form that any start reached. Other isomers weren't searched for, and may lie lower. The check that follows covers only the members that are marked as within it. On 34 measured adiabatic ionisation energies of main-group molecules (mostly small hydrides, halides and alkyls, and none of Ga, In, Sn or Zn), ωB97M-V is off by a mean of 0.16 eV (1.6%), which passes the limit of 3% that was set beforehand, as do its trends."], "members": [{"member": "B(OH)", "ωB97M-V": 9.73, "PBE0-D3(BJ)": 9.49, "r²SCAN-D4": 9.35, "B2GP-PLYP-D3(BJ)": 9.53, "CCSD(T)": 9.76}, {"member": "B(OH)2", "ωB97M-V": 6.64, "PBE0-D3(BJ)": 6.86, "r²SCAN-D4": 6.92, "B2GP-PLYP-D3(BJ)": 6.74, "CCSD(T)": 6.81}, {"member": "B(OH)3", "ωB97M-V": 11.57, "PBE0-D3(BJ)": 11.37, "r²SCAN-D4": 11.17, "B2GP-PLYP-D3(BJ)": 11.66, "CCSD(T)": 11.84}], "agreement": {"margin": 0.05, "all methods": {"on_each_member's_sign": {"agree": 3, "disagree": 0}, "on_each_pair's_order": {"agree": 3, "disagree": 0}}, "PBE0-D3(BJ) against ωB97M-V": {"on_each_member's_sign": {"agree": 3, "disagree": 0}, "on_each_pair's_order": {"agree": 3, "disagree": 0}, "mean_difference": -0.0733, "mean_absolute_difference_as_percent_of_the_mean_size": 2.4, "mean_absolute_difference_in_changes_between_members_as_percent_of_their_mean_size": 9.3}, "r²SCAN-D4 against ωB97M-V": {"on_each_member's_sign": {"agree": 3, "disagree": 0}, "on_each_pair's_order": {"agree": 3, "disagree": 0}, "mean_difference": -0.167, "mean_absolute_difference_as_percent_of_the_mean_size": 3.8, "mean_absolute_difference_in_changes_between_members_as_percent_of_their_mean_size": 13.8}, "B2GP-PLYP-D3(BJ) against ωB97M-V": {"on_each_member's_sign": {"agree": 3, "disagree": 0}, "on_each_pair's_order": {"agree": 3, "disagree": 0}, "mean_difference": -0.00333, "mean_absolute_difference_as_percent_of_the_mean_size": 1.4, "mean_absolute_difference_in_changes_between_members_as_percent_of_their_mean_size": 6.1}, "CCSD(T) against ωB97M-V": {"on_each_member's_sign": {"agree": 3, "disagree": 0}, "on_each_pair's_order": {"agree": 3, "disagree": 0}, "mean_difference": 0.157, "mean_absolute_difference_as_percent_of_the_mean_size": 1.7, "mean_absolute_difference_in_changes_between_members_as_percent_of_their_mean_size": 4.9}}}, {"quantity": "the peak of the total cross section for ionisation by electrons, in Å²", "methods_and_checks": ["The binary-encounter-Bethe (BEB) model, on PySCF's Hartree–Fock orbitals with its threshold moved to DFT's ionisation energy, or on G₀W₀'s levels from ωB97X-D3(BJ). Both have core potentials beyond Ne. On 13 measured peak cross sections of main-group molecules (etchants, CO2 and halides of Si, Ga, Ge and Sn), BEB on Hartree–Fock's levels is off by a mean of 1.54 Å² (20.6%), and it misses the limits that were set beforehand (20% in values, 50% in their differences, and 85% of those with the right sign). On those 13, BEB on G₀W₀'s levels is off by 22.7%, and misses the limits too. On 7 more (alcohols, oxides of nitrogen and C2H2), which are too few to judge, the two are off by 12.5% and 20.6%, or 16.1% and 19.5% with a rough value for SiMe4."], "members": [{"member": "B(OH)", "BEB on Hartree–Fock's levels": 3.63, "BEB on G₀W₀'s levels": 3.85}, {"member": "B(OH)2", "BEB on Hartree–Fock's levels": 5.18, "BEB on G₀W₀'s levels": 5.75}, {"member": "B(OH)3", "BEB on Hartree–Fock's levels": 6.72, "BEB on G₀W₀'s levels": 7.38}], "agreement": {"BEB on G₀W₀'s levels against BEB on Hartree–Fock's levels": {"on_each_member's_sign": {"agree": 3, "disagree": 0}, "on_each_pair's_order": {"agree": 3, "disagree": 0}, "mean_difference": 0.483, "mean_absolute_difference_as_percent_of_the_mean_size": 9.3, "mean_absolute_difference_in_changes_between_members_as_percent_of_their_mean_size": 14.2}}}, {"quantity": "the mean static electronic polarisability, in Å³", "methods_and_checks": ["ωB97M-V without its VV10 term, in PySCF, with all electrons in x2c-TZVPPall and diffuse functions. The polarisability is the electronic part alone, from the dipole in small static fields. The check that follows covers only the members that are marked as within it. On 16 measured polarisabilities (of hydrides, halides, three metallocenes and OsO4), ωB97M-V is off by a mean of 0.31 Å³ (3.6%), which passes the limit of 6% that was set beforehand, as do its trends."], "members": [{"member": "B(OH)", "ωB97M-V": 3.86}, {"member": "B(OH)2", "ωB97M-V": 4.42}, {"member": "B(OH)3", "ωB97M-V": 4.18}]}]}